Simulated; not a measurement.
{"formula": "K3SmAs2S8", "space_group": "C2/c", "property": "Bader charges", "method": {"name": "r²SCAN+rVV10, with Bader's analysis of the density", "program": "our DFT code", "known_error": "In our tests on ten compounds of lanthanides with 4f in the core, our DFT code's charge on the lanthanide was 0.03 to 0.08 e higher than VASP's, and no other element's differed by more."}, "notes": ["Sites are numbered by element in the order of the structure's list, and are given only where an element's atoms differ by 0.05 e or more.", "A Bader charge is not an oxidation state: in a salt it's usually smaller, and in an alloy it also counts how the atoms share the space.", "Our own script averages the atoms' charges, and gives any maximum of the density on a bond between two like atoms of a non-metal or metalloid to those atoms.", "The remaining notes are on the crystal's structure and ground state.", "Sm is calculated as trivalent, with its 4f electrons held in the core, so their moment and levels are left out. Its PAW file is pslibrary's, regenerated with an added f projector that was set by agreement with VASP.", "Sm's empty 4f level may really lie below the conduction band, and narrow the gap.", "The gap in r²SCAN+rVV10 is typically 20 to 30% too narrow, by our tests."], "values": {"mean_charges_e": {"K": 0.84, "Sm": 1.97, "As": 1.21, "S": -0.86}, "charges_of_unlike_sites_e": {"S1": -0.86, "S2": -0.89, "S3": -0.88, "S4": -0.82}, "mean_basin_volumes_Å3": {"K": 21.6, "Sm": 17.6, "As": 13.9, "S": 32.6}}, "structure": {"cell": {"a": 10.365, "b": 18.595, "c": 8.753, "beta": 116.46}, "sites": [["K", "4a", 0, 0, 0], ["K", "4e", 0, 0.2362, 0.25], ["K", "4e", 0, 0.4957, 0.25], ["Sm", "4e", 0, 0.7435, 0.25], ["As", "8f", 0.219, 0.3785, 0.1047], ["S", "8f", 0.0118, 0.3576, 0.5161], ["S", "8f", 0.1833, 0.1755, 0.6488], ["S", "8f", 0.2005, 0.1714, 0.0618], ["S", "8f", 0.2456, 0.0085, 0.872]], "relaxed_in": "r²SCAN+rVV10", "starting_structure": "a measured one from the Crystallography Open Database"}, "ground_state": {"method": "r²SCAN+rVV10", "program": "our DFT code", "energy_above_hull_meV_per_atom": 0, "magnetic_order_without_4f_moments": "none"}, "run_times": {"this_property": ["Our DFT code, r²SCAN+rVV10 single point with Bader charges (28 atoms, 48 k-points): 36 s on 16 vCPUs (AMD EPYC)."]}}